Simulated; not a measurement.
{"formula": "AgVF5", "space_group": "C2/c", "property": "Bader charges", "method": {"name": "r²SCAN+U (U = 1 eV on V), with Bader's analysis of the density", "program": "our DFT code", "known_error": "In our tests on over 100 crystals, our DFT code's and VASP's mean charges of an element differed by 0.01 e in the median, and by about 0.3 e at most, in perchlorates, where our DFT code's match a calculation with all the electrons."}, "notes": ["Sites are numbered by element in the order of the structure's list, and are given only where an element's atoms differ by 0.05 e or more.", "A Bader charge is not an oxidation state: in a salt it's usually smaller, and in an alloy it also counts how the atoms share the space.", "Our own script averages the atoms' charges, and gives any maximum of the density on a bond between two like atoms of a non-metal or metalloid to those atoms.", "The remaining notes are on the crystal's structure and ground state.", "In our tests on five chlorides and bromides, the gap in r²SCAN with a U was up to 1.5 eV too narrow. We have tested no fluoride, whose gap may be several eV too narrow.", "r²SCAN+U can choose the wrong magnetic order, or give one to a crystal that really has none.", "A U can give moments to a compound with one d electron that really has none, as it does the metal SrVO₃, and VO₂, whose ions really pair."], "caution": "The crystal's structure or ground state is in some doubt; see the notes after the results.", "values": {"mean_charges_e": {"Ag": 0.88, "V": 2.43, "F": -0.66}, "charges_of_unlike_sites_e": {"F1": -0.7, "F2": -0.69, "F3": -0.62}, "mean_basin_volumes_Å3": {"Ag": 19.9, "V": 6.6, "F": 15.0}}, "structure": {"cell": {"a": 8.879, "b": 6.523, "c": 7.658, "beta": 112.26}, "sites": [["Ag", "4e", 0, 0.5201, 0.25], ["V", "4a", 0, 0, 0], ["F", "4e", 0, 0.9609, 0.25], ["F", "8f", 0.0529, 0.2764, 0.5018], ["F", "8f", 0.2089, 0.0678, 0.0999]], "relaxed_in": "r²SCAN+U (U = 1 eV on V)", "starting_structure": "a calculated one from the Open Quantum Materials Database"}, "ground_state": {"method": "r²SCAN+U", "program": "our DFT code", "energy_above_hull_meV_per_atom": 0, "magnetic_order": "antiferromagnetic", "kind_of_order_is_decided_in_this_method": false}, "notes_on_the_results": {"notes": ["The remaining notes are on the crystal's structure and ground state.", "The magnetic order is undecided, since the lowest states are too close to rank with confidence.", "The gap depends on the order: in r²SCAN+U and on the same k-points, another state, with a net moment of 1.0 μB per formula unit, has a gap that is 0.19 eV narrower."]}, "run_times": {"this_property": ["Our DFT code, r²SCAN+U single point with Bader charges (14 atoms, 196 k-points, spin-polarised): 57 s on 16 vCPUs (AMD EPYC)."]}}